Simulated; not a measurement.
{"formula": "CaBr2", "space_group": "Pnnm", "property": "band gap under pressure", "method": {"name": "r²SCAN+rVV10, from cells of slightly less and more volume with the shape and atoms relaxed, at 0 K", "program": "dft", "known_error": "In our tests of r²SCAN on nine mostly stiff crystals without moments, the gap's dE/d ln V was on average 1.0 eV from the measured one and its dE/dP 7 meV per GPa, though a soft crystal's error per GPa can be many times that."}, "notes": ["The remaining notes are on the crystal's structure and ground state.", "A real form can lie above another if it is made at high pressure or temperature. DFT can also misrank two forms, as r²SCAN puts rutile above anatase, and hcp Co above bcc.", "The gap of a halide in r²SCAN+rVV10 is typically 25 to 35% too narrow, by our tests."], "structure": {"cell": {"a": 6.497, "b": 6.896, "c": 4.299}, "sites": [["Ca", "2a", 0, 0, 0], ["Br", "4g", 0.2562, 0.3432, 0]], "relaxed_in": "r²SCAN+rVV10", "starting_structure": "a measured one from the Crystallography Open Database"}, "values": {"gap_slope_with_pressure_meV_per_GPa": -74.3, "gap_slope_with_log_volume_eV": 1.9, "least_direct_gap_slope_with_log_volume_eV": 1.9, "hydrostatic_bulk_modulus_GPa": 25.5}, "ground_state": {"method": "r²SCAN+rVV10", "program": "dft", "energy_above_hull_meV_per_atom": 6, "band_gap_eV": 5.09, "magnetic_order": "none"}, "notes_on_the_results": {"notes": ["With 2% less and more volume (steps of 0.02 in ln V), and the shape and atoms relaxed, the pressure changes by +0.54 and −0.49 GPa, which is a bulk modulus of 25.5 GPa. Each 1% of volume changes a by 0.43%, b by 0.22% and c by 0.34%.", "The r²SCAN+rVV10 gap changes by −41 meV when squeezed and by +35 meV when stretched, so dE/d ln V is 1.90 eV and dE/dP is −74.3 meV per GPa.", "The gap stays direct, so the least direct gap has nearly the same slope.", "The remaining notes are on the crystal's structure and ground state.", "The crystal lies 6 meV per atom above another structure of this formula, one from Alexandria in space group R-3m."]}, "run_times": {"this_property": ["r²SCAN+rVV10 relaxation in a fixed cell, 6 runs (6 atoms, 192 k-points): from 6 s to 9 s (both of those: 3 steps) on 16 vCPUs (AMD EPYC), summing to 44 s.", "r²SCAN+rVV10 single point with band energies, 3 runs (6 atoms, bands at 54 k-points): from 6 s (48 k-points) to 13 s (54 k-points) on 4 vCPUs (AMD EPYC), summing to 25 s.", "Together these used 13 vCPU-minutes."]}}